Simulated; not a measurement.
{"formula": "Pd6Au3Ga", "space_group": "P2_1/m", "property": "electric field gradients and quadrupole couplings", "method": {"name": "r²SCAN", "program": "our DFT code", "known_error": "These runs use's own PAW data, which differ from the ground state's."}, "notes": ["The gradients are for atoms at rest. Vzz is the tensor's principal value of largest size. A coupling is the size of eQVzz/h, for the isotope's tabulated quadrupole moment Q (Stone, IAEA, INDC(NDS)-0833, 2021). A site's number counts its element's sites in the structure's order.", "Spin–orbit coupling is left out, which can move the gradients at and beside Au. In our tests it moved some heavy elements' by next to nothing, and Bi's in Bi₂Se₃ by over half."], "caution": "Some of these results are doubtful; see the notes after them.", "values": {"sites": {"Pd1": {"Vzz_1e21_V_per_m2": 3.1, "asymmetry": 0.04, "isotope": "105Pd", "quadrupole_coupling_size_MHz": 49.4, "highest_NQR_line_MHz": 14.8}, "Pd2": {"Vzz_1e21_V_per_m2": -1.05, "asymmetry": 0.91, "isotope": "105Pd", "quadrupole_coupling_size_MHz": 16.7, "highest_NQR_line_MHz": 4.48}, "Pd3": {"Vzz_1e21_V_per_m2": -3.24, "asymmetry": 0.51, "isotope": "105Pd", "quadrupole_coupling_size_MHz": 51.8, "highest_NQR_line_MHz": 14.9}, "Pd4": {"Vzz_1e21_V_per_m2": 1.03, "asymmetry": 0.03, "isotope": "105Pd", "quadrupole_coupling_size_MHz": 16.5, "highest_NQR_line_MHz": 4.94}, "Pd5": {"Vzz_1e21_V_per_m2": 2.4, "asymmetry": 0.3, "isotope": "105Pd", "quadrupole_coupling_size_MHz": 38.3, "highest_NQR_line_MHz": 11.3}, "Pd6": {"Vzz_1e21_V_per_m2": -2.86, "asymmetry": 0.97, "isotope": "105Pd", "quadrupole_coupling_size_MHz": 45.7, "highest_NQR_line_MHz": 12.1}, "Au1": {"Vzz_1e21_V_per_m2": -1.05, "asymmetry": 0.16, "Vzz_axis": "at 47° to its shortest bond (to Pd)", "isotope": "197Au", "quadrupole_coupling_size_MHz": 13.9, "highest_NQR_line_MHz": 7.01}, "Au2": {"Vzz_1e21_V_per_m2": 3.15, "asymmetry": 0.5, "Vzz_axis": "towards a neighbouring Pd", "isotope": "197Au", "quadrupole_coupling_size_MHz": 41.7, "highest_NQR_line_MHz": 21.7}, "Au3": {"Vzz_1e21_V_per_m2": 3.0, "asymmetry": 0.11, "Vzz_axis": "towards a neighbouring Pd", "isotope": "197Au", "quadrupole_coupling_size_MHz": 39.6, "highest_NQR_line_MHz": 19.9}, "Ga": {"Vzz_1e21_V_per_m2": 2.38, "asymmetry": 0.36, "isotope": "69Ga", "quadrupole_coupling_size_MHz": 9.83, "highest_NQR_line_MHz": 5.02}}}, "structure": {"cell": {"a": 8.472, "b": 4.101, "c": 9.018, "beta": 95.28}, "sites": [["Pd", "2e", 0.0455, 0.25, 0.3913], ["Pd", "2e", 0.1552, 0.25, 0.6894], ["Pd", "2e", 0.2171, 0.25, 0.9902], ["Pd", "2e", 0.4516, 0.25, 0.5987], ["Pd", "2e", 0.6546, 0.25, 0.2013], ["Pd", "2e", 0.8799, 0.25, 0.8276], ["Au", "2e", 0.343, 0.25, 0.29], ["Au", "2e", 0.5541, 0.25, 0.9035], ["Au", "2e", 0.7535, 0.25, 0.5084], ["Ga", "2e", 0.9353, 0.25, 0.1227]], "relaxed_in": "r²SCAN", "starting_structure": "a calculated one from the Alexandria database"}, "ground_state": {"method": "r²SCAN", "program": "our DFT code", "energy_above_hull_meV_per_atom": 7, "magnetic_order": "none"}, "notes_on_the_results": {"notes": ["At Au1, a coarser mesh of k-points changes the gradient by 6%.", "By Löwdin's projections in our DFT code, Au1's d orbitals hold 9.73 electrons, and dxy + dx²−y² − (dxz + dyz)/2 − dz² is +0.01, with z along the axis of Vzz; Au2's d orbitals hold 9.73 electrons, and dxy + dx²−y² − (dxz + dyz)/2 − dz² is −0.01, with z along the axis of Vzz; Au3's d orbitals hold 9.72 electrons, and dxy + dx²−y² − (dxz + dyz)/2 − dz² is −0.01, with z along the axis of Vzz. These counts move charge from anions to cations, so they compare only between sites with like neighbours, and to about 0.03 electron. A positive imbalance makes Vzz more positive, but uneven p orbitals, which aren't counted, often outweigh it.", "The gradient at Pd1, Pd2, Pd3, Pd4, Pd5 and Pd6 is what is left of large parts that cancel. In our repeats of gradients over 0.3 × 10²¹ V/m² that passed our other checks, our DFT code's and VASP's sizes differed by over a quarter at 3 of 36 sites of Pd.", "The gradient at Au1, Au2 and Au3 is less sure than the known error says. Those of linear gold(I) were 11 to 38% too small, and those of square-planar gold(III) up to 1.9 mm/s off, most of all where the measured one is near zero.", "At Pd1, Pd2, Pd3, Pd4, Pd5, Pd6 and Ga, a coarser mesh of k-points may change the gradient by up to a quarter, or by 0.04 × 10²¹ V/m² where it is small.", "Where the asymmetry is near 1, Vzz's sign and axis say little."]}, "run_times": {"this_property": ["Our DFT code, r²SCAN single point with electric field gradients (20 atoms, 616 k-points): 70 s on 16 vCPUs (Intel Xeon).", "Our DFT code, r²SCAN single point with electric field gradients on a coarser k-mesh as a check (20 atoms, 300 k-points): 57 s on 16 vCPUs (Intel Xeon).", "Our DFT code, r²SCAN single point (20 atoms, 300 k-points): 51 s on 16 vCPUs (Intel Xeon).", "Together these used 47 vCPU-minutes."]}}